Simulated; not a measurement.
{"formula": "GeS2", "space_group": "Fdd2", "property": "relaxed structure and formation energy", "method": {"name": "r²SCAN+rVV10", "program": "dft", "known_error": "On compounds with a large volume per atom in our tests, it missed measured formation enthalpies by 0.06 eV per atom and volumes by 1.7% on average. Its competing phases and elements may have used any of our builds. Put on one zero, their energies agreed within 0.13 meV per atom in nine of ten, but about one magnetic run in fifty ended in another state."}, "notes": ["The hull is built from a list of measured and predicted phases of these elements, in the same method. Most of those were relaxed by a learned potential and then loosely by DFT, which in a few left the potential's cell as it was.", "A label such as Ge1 counts that element's sites, in the structure's order.", "The formation energy is relative to diamond Ge and orthorhombic S₈.", "The gap in r²SCAN+rVV10 is typically 20 to 30% too narrow, by our tests."], "structure": {"cell": {"a": 11.762, "b": 22.524, "c": 6.885}, "sites": [["Ge", "8a", 0, 0, 0], ["Ge", "16b", 0.1243, 0.1124, 0.2664], ["S", "16b", 0.0497, 0.4258, 0.3032], ["S", "16b", 0.0595, 0.3716, 0.8175], ["S", "16b", 0.0908, 0.2712, 0.4115]], "relaxed_in": "r²SCAN+rVV10", "before_relaxation": {"source": "a calculated one from the Materials Project", "space_group": "Pc", "cell": {"a": 6.965, "b": 22.866, "c": 6.964, "beta": 118.82}, "sites": [["Ge", "2a", 0, 0.0122, 0], ["Ge", "2a", 0.1393, 0.1247, 0.3867], ["Ge", "2a", 0.2544, 0.2619, 0.2486], ["Ge", "2a", 0.5065, 0.4878, 0.0012], ["Ge", "2a", 0.6452, 0.3746, 0.3896], ["Ge", "2a", 0.7509, 0.2371, 0.243], ["S", "2a", 0.1238, 0.1042, 0.0633], ["S", "2a", 0.2762, 0.4991, 0.6391], ["S", "2a", 0.2835, 0.0516, 0.6328], ["S", "2a", 0.3364, 0.3511, 0.4012], ["S", "2a", 0.383, 0.1982, 0.5308], ["S", "2a", 0.3876, 0.2463, 0.0157], ["S", "2a", 0.6534, 0.3979, 0.0781], ["S", "2a", 0.7716, 0.0061, 0.6358], ["S", "2a", 0.7905, 0.449, 0.6312], ["S", "2a", 0.8166, 0.1455, 0.3724], ["S", "2a", 0.8847, 0.2997, 0.5293], ["S", "2a", 0.8916, 0.2543, 0.0169]]}}, "values": {"formation_energy_eV_per_atom": -0.393, "energy_above_hull_meV_per_atom": 6, "cohesive_energy_eV_per_atom": 3.8, "band_gap_eV": 2.72, "gap_is_direct": false, "least_direct_gap_eV": 2.83, "density_g_per_cm3": 2.99, "volume_Å3_per_atom": 25.33, "magnetic_order": "none", "dimensions_of_bonding": 3, "is_polar": true, "nearest_neighbours_Å": {"Ge–S": 2.22}, "neighbours": {"Ge1": "4 S at 2.23 Å [GeS₄ tetrahedron, angles 104 to 120°]", "Ge2": "4 S (3 at 2.22 and 1 at 2.23 Å) [GeS₄ tetrahedron, angles 100 to 114°]", "S1": "2 Ge at 2.23 Å (101° apart)", "S2": "2 Ge at 2.22 Å (102° apart)", "S3": "2 Ge at 2.22 and 2.23 Å (102° apart)"}, "shortest_distances_of_other_pairs_Å": {"Ge–Ge": 3.44}, "lowest_mixture_of_other_formulas": [{"formula": "Ge2S5", "space_group": "P-1", "share_of_atoms": 0.778, "formation_energy_eV_per_atom": -0.282, "structure_is_from": "the Materials Project"}, {"formula": "GeS", "space_group": "Pnma", "share_of_atoms": 0.222, "formation_energy_eV_per_atom": -0.28, "structure_is_from": "the Materials Project"}], "energy_above_that_mixture_meV_per_atom": -111}, "measured": ["Measured on GeS2 (phase not stated): band gap 3.4 eV.", "Measured on GeS2 (phase not stated): cohesive energy 3.63 eV per atom (heats of formation).", "Measured: density 3.01 g/cm³ (orthorhombic).", "Measured: density 2.94 g/cm³ (orthorhombic, 287 K).", "Measured: density 3.01 g/cm³ (orthorhombic, 298 K).", "Measured on GeS2 (P21/c): formation enthalpy -125 kJ/mol, or -0.431 eV per atom (at 298 K, by fluorine bomb calorimetry).", "Measured on GeS2 (phase not stated): formation enthalpy -125.4 kJ/mol (298 K).", "Measured on GeS2 (amorphous): optical gap 3.2 eV (298 K, approximate).", "Measured: volume 24.82 Å³/atom (diffraction)."], "notes_on_the_results": {"notes": ["DFT reaches this structure both by itself and after a learned potential has taken the relaxation's first steps. No distortion of lower symmetry was looked for, except any that an order of spins or orbitals brings, so the crystal may be unstable against one.", "The crystal's relaxation began in space group Pc with 36 atoms in the primitive cell, and ended within 0.03 Å of the higher symmetry of space group Fdd2.", "Through its 4 S, each Ge shares corners with 4 Ge (Ge–S–Ge 101 to 102°).", "The crystal lies 6 meV per atom above another structure of this formula, a measured one (COD 1528803) in space group I-42d. That structure has a formation energy of −0.399 eV per atom and 23.5 Å³ per atom, and is listed with 6 atoms in its primitive cell. On its own mesh of k-points, that structure's gap is 2.9 eV in r²SCAN+rVV10.", "No moments survive from a start with parallel spins.", "The band gap is indirect, from a point near k = (1, 1, 0.22) to a point near k = (0, 0.5, 0.17). The least direct gap lies at a point near k = (0, 0.25, 0.2). Here k is in the reciprocal axes of the conventional cell."]}, "run_times": {"relaxation_and_ground_state": ["The learned potential PET-MAD, first guess at the structure, which DFT may not use (36 atoms): 26 s on 4 vCPUs (Intel Xeon).", "r²SCAN+rVV10 single point, 3 runs: from 11 s (18 atoms, 96 k-points) to 29 s (36 atoms, 12 k-points, spin-polarised) on 16 vCPUs (AMD EPYC), summing to 68 s.", "r²SCAN+rVV10 single point (18 atoms, 20 k-points, spin-polarised): 26 s on 4 vCPUs (AMD EPYC).", "r²SCAN+rVV10 relaxation, 4 runs: from 8 s (18 atoms, 20 k-points, 2 steps) to 46 s (36 atoms, 48 k-points, 2 steps) on 16 vCPUs (AMD EPYC), summing to 2.0 min.", "r²SCAN+rVV10 single point with band energies, 3 runs (18 atoms, 20 k-points): from 9 s (bands at 20 k-points) to 14 s (bands at 55 k-points) on 16 vCPUs (AMD EPYC), summing to 36 s.", "Together these used 63 vCPU-minutes."]}}